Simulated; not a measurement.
{"formula": "Sc4C2BiAs", "space_group": "P-6m2", "property": "plasma frequency and Fermi velocity", "method": {"name": "r²SCAN", "program": "The DFT code and BoltzTraP2 26.3.1", "known_error": "In our tests on 28 metals, its plasma frequencies missed the measured ones by 13% in the median and were mostly too high, most of all in the magnets Fe and FeSn, at 1.7 and 2.6 times the measured."}, "notes": ["BoltzTraP2 interpolated the bands from 2088 irreducible k-points. The sums over the Fermi surface are at 300 K, without spin–orbit coupling. The plasma frequency is Drude's, unscreened. All electrons are taken to have one mean free path λ, which isn't calculated. Correlations that make electrons heavier are left out."], "caution": "Some of these results are doubtful; see the notes after them.", "values": {"plasma_frequency_eV": 4.59, "rms_fermi_velocity_1e5_m_per_s": 7.63, "resistivity_times_mean_free_path_1e-16_ohm_m2": 19.9, "lowest_plasma_frequency_eV": 0.15, "highest_plasma_frequency_eV": 5.63, "resistivity_times_mean_free_path_along_best_axis_1e-16_ohm_m2": 13.3, "resistivity_times_mean_free_path_along_worst_axis_1e-16_ohm_m2": null}, "structure": {"cell": {"a": 3.447, "c": 13.735}, "sites": [["Sc", "2g", 0, 0, 0.3607], ["Sc", "2h", "1/3", "2/3", 0.185], ["C", "2i", "2/3", "1/3", 0.2655], ["Bi", "1a", 0, 0, 0], ["As", "1d", "1/3", "2/3", 0.5]], "relaxed_in": "r²SCAN", "starting_structure": "a calculated one from the Open Quantum Materials Database"}, "ground_state": {"method": "r²SCAN", "program": "dft", "energy_above_hull_meV_per_atom": 47, "magnetic_order": "none"}, "notes_on_the_results": {"notes": ["The plasma frequency is 5.63 eV in the ab plane and 0.15 along c, with a root mean square of 4.59. On their own k-mesh, these sums have 0.25 states per eV and atom at the Fermi level.", "The resistivity times λ is 13.3 × 10⁻¹⁶ Ω m² in the ab plane and 8100 along c, with a harmonic mean of 19.9. A product of over 999 isn't given as a value, since it is only rough, and the k-mesh's noise can make it far too low.", "A plasma frequency under 0.2 eV may be mostly the k-mesh's noise."]}, "run_times": {"this_property": ["r²SCAN single point with band energies, 2 runs (8 atoms, 432 k-points): 19 s (bands at 72 k-points) and 25 s (bands at 120 k-points) on 4 vCPUs (AMD EPYC).", "r²SCAN single point with band energies, 7 runs (8 atoms, 432 k-points): from 11 s (bands at 300 k-points) to 42 s (bands at 2,088 k-points) on 16 vCPUs (AMD EPYC), summing to 2.2 min.", "BoltzTraP2, band interpolation and Boltzmann transport, 5 runs (8 atoms, 5 bands): from 9 s (120 irreducible k-points) to 43 s (2,088 irreducible k-points) on 4 vCPUs (AMD EPYC), summing to 84 s.", "Together these used 44 vCPU-minutes."]}}